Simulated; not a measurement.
{"formula": "LuBiO4", "space_group": "C2/c", "property": "elastic stiffness", "method": {"name": "r²SCAN, from the stresses under strains of about 1% with the atoms relaxed, at 0 K", "program": "dft", "known_error": "In our tests of r²SCAN on semiconductors and insulators without moments, the bulk modulus was typically 6% from the measured one (167 crystals), and the shear modulus 4%, mostly too high (57)."}, "notes": ["The constants are the independent ones, in Voigt's notation, with x along a and y in the plane of a and b.", "The first three moduli are a polycrystal's, as Hill's means of Reuss's and Voigt's bounds, and they give the sound speeds and the Debye temperature. The hydrostatic bulk modulus is a single crystal's, in the limit of zero pressure. The minimum conductivity is Cahill's estimate of what vibrations alone would carry in the same solid fully disordered, at high temperature, and isn't the crystal's.", "An elastically stable crystal can still have unstable vibrations.", "The values leave out spin–orbit coupling."], "structure": {"cell": {"a": 7.169, "b": 10.979, "c": 5.201, "beta": 131.8}, "sites": [["Lu", "4e", 0, 0.134, 0.25], ["Bi", "4e", 0, 0.6065, 0.25], ["O", "8f", 0.1824, 0.2807, 0.672], ["O", "8f", 0.248, 0.0279, 0.761]], "relaxed_in": "r²SCAN", "starting_structure": "a calculated one from the Open Quantum Materials Database"}, "values": {"bulk_modulus_GPa": 149, "shear_modulus_GPa": 58.1, "young_modulus_GPa": 154, "poisson_ratio": 0.33, "elastically_stable": true, "elastic_constants_GPa": {"C11": 273, "C12": 70.5, "C13": 166, "C22": 235, "C23": 84.1, "C33": 219, "C44": 46.4, "C55": 95.9, "C66": 44.3, "C15": 10.3, "C25": -5.1, "C35": -30.6, "C46": 1.4}, "density_g_per_cm3": 9.75, "hydrostatic_bulk_modulus_GPa": 146, "bulk_modulus_bounds_GPa": [146, 152], "shear_modulus_bounds_GPa": [51.7, 64.5], "universal_anisotropy_index": 1.3, "bulk_over_shear_modulus": 2.57, "young_moduli_along_x_y_z_GPa": [136, 202, 97.4], "linear_compressibilities_along_x_y_z_per_TPa": [1.31, 2.96, 2.56], "longitudinal_sound_speed_km_per_s": 4.82, "transverse_sound_speed_km_per_s": 2.44, "mean_sound_speed_km_per_s": 2.74, "debye_temperature_K": 349, "minimum_lattice_thermal_conductivity_W_per_m_K": 0.99}, "ground_state": {"method": "r²SCAN", "program": "dft", "energy_above_hull_meV_per_atom": 0, "magnetic_order": "none"}, "notes_on_the_results": {"notes": ["The remaining notes are on the crystal's structure and ground state.", "At its size, the gap in r²SCAN is typically 20 to 40% too narrow, by our tests, and can be under half the real one."]}, "run_times": {"this_property": ["r²SCAN relaxation in a fixed cell for the elastic constants, 9 runs (12 atoms, 360 k-points): from 14 s (2 steps) to 42 s (5 steps) on 16 vCPUs (AMD EPYC), summing to 4.0 min."]}}